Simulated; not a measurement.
{"formula": "Ba2Cu2CrF12", "space_group": "P-1", "property": "electric field gradients and quadrupole couplings", "method": {"name": "r²SCAN+U (U = 3 eV on Cu and 1 eV on Cr)", "program": "dft", "known_error": "In our tests on 74 crystals, none a known magnet or with a U, 83 quadrupole couplings lay typically 10% from the measured ones, but small ones can be far off, and in four salts with nearly degenerate d orbitals Fe's Mössbauer splittings were mostly 1.6 to 3 times too large."}, "notes": ["The gradients are for atoms at rest. Vzz is the tensor's principal value of largest size. A coupling is the size of eQVzz/h, for the isotope's tabulated quadrupole moment Q (Stone, IAEA, INDC(NDS)-0833, 2021). A site's number counts its element's sites in the structure's order.", "The gradients are those of the magnetic state, whose order, uneven filling of the orbitals or slight distortion can give a site a gradient or an asymmetry that the structure's symmetry forbids. Where it makes a site's atoms differ, the largest is given. An NQR line leaves out the hyperfine field of that order, which would split it.", "The remaining notes are on the crystal's structure and ground state.", "In our tests on five chlorides and bromides, the gap in r²SCAN with a U was up to 1.5 eV too narrow. We have tested no fluoride, whose gap may be several eV too narrow.", "r²SCAN+U can choose the wrong magnetic order, or give one to a crystal that really has none."], "caution": "Some of these results are doubtful; see the notes after them.", "values": {"sites": {"Ba": {"Vzz_1e21_V_per_m2": -2.94, "asymmetry": 0.8, "isotope": "137Ba", "quadrupole_coupling_size_MHz": 16.8, "highest_NQR_line_MHz": 9.24}, "Cu": {"Vzz_1e21_V_per_m2": -19.3, "asymmetry": 0.75, "Vzz_axis": "at 88° to its shortest bond (to F)", "isotope": "63Cu", "quadrupole_coupling_size_MHz": 103, "highest_NQR_line_MHz": 55.9}, "Cr": {"Vzz_1e21_V_per_m2": -7.76, "asymmetry": 0.28, "isotope": "53Cr", "quadrupole_coupling_size_MHz": 28.2, "highest_NQR_line_MHz": 14.3}, "F1": {"Vzz_1e21_V_per_m2": 8.95, "asymmetry": 0.48}, "F2": {"Vzz_1e21_V_per_m2": 10.6, "asymmetry": 0.39}, "F3": {"Vzz_1e21_V_per_m2": 5.8, "asymmetry": 0.47}, "F4": {"Vzz_1e21_V_per_m2": 8.02, "asymmetry": 0.1}, "F5": {"Vzz_1e21_V_per_m2": 9.42, "asymmetry": 0.87}, "F6": {"Vzz_1e21_V_per_m2": 9.51, "asymmetry": 0.34}}}, "structure": {"cell": {"a": 5.289, "b": 6.998, "c": 7.299, "alpha": 65.33, "beta": 70.03, "gamma": 72.4}, "sites": [["Ba", "2i", 0.2163, 0.291, 0.2837], ["Cu", "2i", 0.4504, 0.7153, 0.3307], ["Cr", "1a", 0, 0, 0], ["F", "2i", 0.0309, 0.7352, 0.0023], ["F", "2i", 0.0967, 0.8891, 0.2555], ["F", "2i", 0.2322, 0.4532, 0.56], ["F", "2i", 0.3292, 0.8481, 0.5312], ["F", "2i", 0.358, -0.0011, 0.8633], ["F", "2i", 0.4633, 0.4122, 0.867]], "relaxed_in": "r²SCAN+U (U = 3 eV on Cu and 1 eV on Cr)", "starting_structure": "a guess, made by putting other elements into another crystal's structure, and relaxing or resizing it with learned potentials"}, "ground_state": {"method": "r²SCAN+U", "program": "dft", "energy_above_hull_meV_per_atom": 5, "magnetic_order": "antiferromagnetic"}, "notes_on_the_results": {"notes": ["By Löwdin's projections, Cu's d orbitals hold 9.15 electrons, and dxy + dx²−y² − (dxz + dyz)/2 − dz² is −0.67, with z along the axis of Vzz. These counts move charge from anions to cations, so they compare only between sites with like neighbours, and to about 0.03 electron. A positive imbalance makes Vzz more positive, but uneven p orbitals, which aren't counted, often outweigh it.", "Where the asymmetry is near 1, Vzz's sign and axis say little.", "The remaining notes are on the crystal's structure and ground state.", "The electrons with a U may settle in several states, and this is the lowest that a search found in this cell."]}, "run_times": {"this_property": ["r²SCAN+U single point with electric field gradients (34 atoms, 96 k-points, spin-polarised): 72 s on 16 vCPUs (AMD EPYC).", "r²SCAN+U single point (34 atoms, 96 k-points, spin-polarised): 96 s on 16 vCPUs (AMD EPYC).", "Together these used 45 vCPU-minutes."]}}